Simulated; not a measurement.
{"formula": "MgCo3O6", "space_group": "C2", "property": "relaxed structure and formation energy", "method": {"name": "r²SCAN+U (U = 2.3 eV on Co)", "program": "dft", "known_error": "On oxides and halides with a U in our tests, it missed measured formation enthalpies by 0.03 eV per atom and volumes by 1% on average. Its competing phases and elements may have used any of our builds. Put on one zero, their energies agreed within 0.13 meV per atom in nine of ten, but about one magnetic run in fifty ended in another state."}, "notes": ["A learned potential took the relaxation's first steps, and DFT finished it. No distortion of lower symmetry was looked for, except any that an order of spins or orbitals brings, so the crystal may be unstable against one.", "The hull is built from a list of measured and predicted phases of these elements, in the same method. Most of those were relaxed by a learned potential and then loosely by DFT, which in a few left the potential's cell as it was.", "The energies of the metals with a U, and of O₂, F₂ and Cl₂, each have a shift that is fitted to measured formation enthalpies.", "A label such as Co1 counts that element's sites, in the structure's order.", "The crystal's structure is within 0.1 Å of space group C2/m.", "The formation energy is relative to hcp Mg, Co's fitted energy and O₂'s fitted energy.", "Our list of phases has no other structure of this formula, so none was compared.", "Its gap is called direct or indirect in the zone of the magnetic cell, which is twice as large as the crystal's primitive cell and folds its bands.", "In our tests on oxides, the gap in r²SCAN with a U missed measured ones by 0.5 eV on average, and was about as often too wide as too narrow.", "r²SCAN+U can choose the wrong magnetic order, or give one to a crystal that really has none.", "With a U, an order of the d orbitals can distort a crystal far more than it really does."], "caution": "Some of these results are doubtful; see the notes after them.", "values": {"formation_energy_eV_per_atom": -1.483, "energy_above_hull_meV_per_atom": 69, "band_gap_eV": 1.6, "gap_is_direct": false, "least_direct_gap_eV": 1.61, "density_g_per_cm3": 5.04, "volume_Å3_per_atom": 9.79, "magnetic_order": "antiferromagnetic", "kind_of_order_is_decided_in_this_method": true, "net_moment_μB_per_formula_unit": 0.0, "dimensions_of_bonding": 3, "is_polar": false, "nearest_neighbours_Å": {"Co–O": 1.86, "Mg–O": 2.1}, "neighbours": {"Mg": "6 O (2 at 2.10 and 4 at 2.12 Å) [MgO₆ octahedron, angles 78 to 101°]", "Co1 and Co3": "6 O at 1.86 to 1.93 Å [CoO₆ octahedron, angles 82 to 97°]", "Co2": "6 O (2 at 1.88, 2 at 1.89 and 2 at 1.94 Å) [CoO₆ octahedron, angles 83 to 96°]", "O1, O2 and O3": "3 Co at 1.86 to 1.94 Å and 1 Mg at 2.10 to 2.12 Å"}, "shortest_distances_of_other_pairs_Å": {"Co–Co": 2.77, "Mg–Co": 2.9}, "lowest_mixture_of_other_formulas": [{"formula": "MgCo2O4", "space_group": "Fd-3m", "share_of_atoms": 0.7, "formation_energy_eV_per_atom": -1.78, "structure_is_from": "the Materials Project"}, {"formula": "Co3O4", "space_group": "Fd-3m", "share_of_atoms": 0.233, "formation_energy_eV_per_atom": -1.309, "structure_is_from": "the Materials Project"}, {"formula": "O2", "share_of_atoms": 0.067}], "energy_above_that_mixture_meV_per_atom": 69}, "structure": {"cell": {"a": 4.841, "b": 8.362, "c": 5.109, "beta": 108.83}, "sites": [["Mg", "2a", 0, 0, 0], ["Co", "2b", 0, 0.1721, 0.5], ["Co", "2b", 0, 0.5031, 0.5], ["Co", "2b", 0, 0.8347, 0.5], ["O", "4c", 0.225, 0.0052, 0.7052], ["O", "4c", 0.2397, 0.3395, 0.7062], ["O", "4c", 0.2459, 0.6656, 0.7066]], "relaxed_in": "r²SCAN+U (U = 2.3 eV on Co)", "before_relaxation": {"source": "a calculated one, made by putting other elements into a structure from the Materials Project or the Crystallography Open Database and relaxing it with the learned potential PET-OMat", "space_group": "C2/m", "cell": {"a": 4.877, "b": 8.419, "c": 5.144, "beta": 108.51}, "sites": [["Mg", "2a", 0, 0, 0], ["Co", "2d", 0, 0.5, 0.5], ["Co", "4h", 0, 0.1687, 0.5], ["O", "4i", 0.2252, 0, 0.704], ["O", "8j", 0.241, 0.3385, 0.7054]]}}, "notes_on_the_results": {"notes": ["The crystal's relaxation began in space group C2/m with 10 atoms in the primitive cell, and didn't keep that symmetry.", "Through its 6 O, Mg shares edges with 6 Co, and corners with 6 Co. Through its 6 O, each Co shares edges with 2 Mg and 6 Co, and corners with 2 Mg.", "Occupations of the d shells' natural orbitals, out of 1 for each spin, with U = 2.3 eV on Co: Co2, 0.99 × 3, 0.36, 0.31 in both spins; Co1, majority 1.00 × 3, 0.56, 0.55 and minority 1.00, 0.99, 0.43, 0.39, 0.17; Co3, 0.99 × 2, 0.98, 0.35, 0.33 in both spins.", "The electrons with a U may settle in several states, and this is the lowest that a search found in this cell. The orbitals with a U have less symmetry than the starting structure, and the atoms were free to follow."]}, "run_times": {"relaxation_and_ground_state": ["r²SCAN+U single point, 20 runs: from 7 s (10 atoms, 100 k-points, light settings) to 71 s (10 atoms, 100 k-points, spin-polarised) on 4 vCPUs (AMD EPYC), summing to 10 min.", "r²SCAN+U single point, 10 runs (spin-polarised): from 22 s (20 atoms, 48 k-points, light settings) to 50 s (20 atoms, 147 k-points, light settings) on 16 vCPUs (AMD EPYC), summing to 5.2 min.", "r²SCAN+U search for the lowest filling of the orbitals, 4 runs (spin-polarised, light settings): from 51 s (20 atoms, 12 k-points) to 8.6 min (10 atoms, 3×3×3 k-mesh) on 4 vCPUs (AMD EPYC), summing to 15 min.", "r²SCAN+U relaxation, 9 runs (spin-polarised): from 12 s (10 atoms, 100 k-points, 2 steps) to 3.9 min (10 atoms, 360 k-points, 17 steps) on 16 vCPUs (AMD EPYC), summing to 12 min.", "r²SCAN+U single point with band energies, 2 runs (20 atoms, 256 k-points, spin-polarised): 31 s (bands at 29 k-points) and 70 s (bands at 122 k-points) on 16 vCPUs (AMD EPYC).", "Together these used 6.8 vCPU-hours."]}}